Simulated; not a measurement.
{"formula": "Cs2Mo3O9(SeO3)", "space_group": "P6_3", "property": "phonon spectrum", "method": {"name": "harmonic phonons by finite displacements in r²SCAN", "program": "The DFT code for the forces and phonopy 4.13 for the dynamical matrices, with our own scripts for the force constants, their interpolation and the sums", "known_error": "In our tests of r²SCAN on insulators without moments, the highest optical frequency at Γ, without any longitudinal shift, was typically 1.3% from the measured one (91 crystals) and the entropy at 298 K 1.2% (62), with nine in ten within about 6 and 4%, but one soft polar mode was 30% too low. Those tests had phonopy's usual interpolation, and not this one, which hasn't been tested against measurement. It's least sure for the softest sound waves, which it can make too stiff or too soft, and so for the displacements, above all in layers, chains or molecules."}, "notes": ["The force constants are from frozen waves at 4 distinct wavevectors, on a superlattice that is at least 14 Å across.", "The LO–TO splitting is from Born charges and ε∞ found by perturbation theory with r²SCAN.", "The optical frequencies at Γ are without the shift of the longitudinal modes.", "The sums over the modes are given whether or not the crystal survives to each temperature, and leave out anharmonicity and thermal expansion.", "An instability between the calculated wavevectors could be missed, as could a weak one to a uniform strain.", "The Debye temperature is that of a Debye spectrum with the same mean frequency, and can lie far from the usual one, which rests on the sound waves.", "The remaining notes are on the crystal's structure and ground state.", "The gap in r²SCAN is typically 20 to 30% too narrow, by our tests."], "structure": {"cell": {"a": 7.328, "c": 12.542}, "sites": [["Cs", "2b", "1/3", "2/3", 0], ["Cs", "2b", "1/3", "2/3", 0.3682], ["Mo", "6c", 0.1353, 0.3389, 0.7019], ["Se", "2a", 0, 0, 0.4245], ["O", "6c", 0.089, 0.5471, 0.745], ["O", "6c", 0.1166, 0.8716, 0.8671], ["O", "6c", 0.1231, 0.2516, 0.1914], ["O", "6c", 0.2, 0.3991, 0.5705]], "relaxed_in": "r²SCAN", "starting_structure": "a calculated one from the Materials Project"}, "values": {"has_imaginary_modes": false, "highest_frequency_cm-1": 979, "optical_frequencies_at_gamma_cm-1": [25, 25, 43, 43, 49, 50, 50, 50, 60, 60, 60, 62, 62, 81, 82, 109, 110, 110, 114, 114, 116, 135, 135, 136, 136, 158, 158, 160, 160, 165, 172, 186, 192, 202, 202, 205, 205, 227, 228, 228, 229, 229, 231, 252, 253, 265, 267, 274, 274, 274, 274, 300, 300, 301, 301, 317, 317, 317, 317, 329, 330, 363, 373, 373, 375, 375, 384, 400, 412, 418, 418, 419, 419, 441, 441, 441, 441, 451, 451, 486, 495, 634, 634, 635, 635, 674, 674, 678, 678, 700, 710, 778, 782, 798, 815, 878, 878, 879, 879, 941, 955, 955, 956, 956, 977], "highest_longitudinal_frequency_at_gamma_cm-1": 979, "frequencies_at_zone_boundary_cm-1": {"A": [18, 18, 19, 19, 37, 37, 45, 45, 46, 46, 53, 53, 60, 60, 64, 64, 89, 89, 111, 111, 113, 113, 113, 113, 135, 135, 136, 136, 157, 157, 161, 161, 168, 168, 191, 191, 202, 202, 204, 204, 227, 227, 229, 229, 230, 230, 253, 253, 266, 266, 273, 273, 274, 274, 300, 300, 301, 301, 316, 316, 317, 317, 330, 330, 372, 372, 376, 376, 381, 381, 411, 411, 418, 418, 419, 419, 440, 440, 442, 442, 451, 451, 495, 495, 634, 634, 635, 635, 676, 676, 676, 676, 710, 710, 782, 782, 815, 815, 878, 878, 879, 879, 955, 955, 955, 955, 978, 978], "M": [35, 36, 41, 41, 43, 43, 46, 48, 52, 56, 59, 62, 62, 64, 68, 75, 76, 84, 88, 91, 123, 124, 126, 128, 139, 142, 146, 147, 159, 159, 169, 170, 171, 176, 188, 188, 193, 198, 201, 204, 208, 210, 227, 228, 240, 241, 252, 262, 265, 267, 276, 279, 294, 295, 298, 299, 302, 304, 318, 318, 331, 331, 349, 350, 369, 370, 372, 374, 378, 388, 393, 396, 416, 417, 419, 422, 424, 425, 443, 443, 466, 468, 484, 484, 641, 643, 662, 671, 672, 677, 724, 725, 763, 764, 775, 794, 836, 842, 875, 879, 882, 897, 942, 954, 956, 957, 958, 963], "L": [36, 36, 41, 41, 44, 44, 47, 47, 55, 55, 60, 60, 63, 63, 71, 71, 80, 80, 90, 90, 124, 124, 128, 128, 140, 140, 146, 146, 159, 159, 170, 170, 172, 172, 189, 189, 195, 195, 202, 202, 209, 209, 228, 228, 241, 241, 258, 258, 266, 266, 277, 277, 294, 294, 299, 299, 303, 303, 318, 318, 331, 331, 350, 350, 370, 370, 376, 376, 382, 382, 394, 394, 417, 417, 420, 420, 424, 424, 443, 443, 467, 467, 484, 484, 642, 642, 667, 667, 674, 674, 724, 724, 764, 764, 782, 782, 840, 840, 878, 878, 888, 888, 949, 949, 957, 957, 961, 961]}, "dispersion_cm-1": {"(ζ, 0, 0)": {"ζ = 0": [0, 0, 0, 25, 25, 43, 45, 49, 50, 50, 50, 60, 60, 60, 62, 65, 81, 82, 109, 110, 110, "…", 941, 955, 955, 956, 956, 977], "ζ = 1/4*": [23, 30, 33, 36, 41, 45, 48, 50, 50, 54, 55, 62, 64, 67, 70, "…", 955, 956, 956, 957, 969], "ζ = 1/2": [35, 36, 41, 41, 43, 43, 46, 48, 52, 56, 59, 62, 62, 64, 68, "…", 954, 956, 957, 958, 963]}, "(ζ, ζ, 0)": {"ζ = 0": [0, 0, 0, 25, 25, 43, 45, 49, 50, 50, 50, 60, 60, 60, 62, 65, 81, 82, 109, 110, 110, "…", 941, 955, 955, 956, 956, 977], "ζ = 1/3*": [38, 39, 40, 40, 44, 44, 49, 49, 51, 60, 64, 64, 70, 70, 72, 81, 81, 82, 100, 100, 105, 105, 105, "…", 889, 889, 941, 951, 956, 956, 962, 962], "ζ = 1/2": [35, 36, 41, 41, 43, 43, 46, 48, 52, 56, 59, 62, 62, 64, 68, "…", 954, 956, 957, 958, 963]}, "(0, 0, ζ)": {"ζ = 0": [0, 0, 0, 25, 25, 43, 43, 49, 50, 50, 55, 60, 60, 60, 62, 62, 82, 93, 109, 110, 110, 114, 114, 116, "…", 879, 879, 955, 955, 956, 956, 977, 979], "ζ = 1/4*": [10, 11, 20, 23, 24, 43, 44, 47, 48, 49, 54, 55, 60, 61, 62, "…", 955, 955, 956, 956, 977, 979], "ζ = 1/2": [18, 18, 19, 19, 37, 37, 45, 45, 46, 46, 53, 53, 60, 60, 63, 63, 89, 89, 111, 111, 113, 113, 113, 113, 135, 135, 136, 136, 157, 157, 161, 161, "…", 878, 878, 879, 879, 955, 955, 955, 955, 978, 978]}}, "density_of_states": {"bin_width_cm-1": 50, "percent_of_modes": [8, 11, 7, 9, 8, 9, 7, 7, 8, 4, 0, 0, 2, 4, 2, 3, 2, 4, 1, 5]}, "mean_frequency_cm-1": 360, "mean_frequency_by_element_cm-1": {"Cs": 54, "Mo": 276, "Se": 263, "O": 440}, "debye_temperature_of_the_mean_frequency_K": 691, "widest_gap_cm-1": 137, "branch_groups": [{"branches": 24, "range_cm-1": [0, 128], "kinetic_energy_percent": {"Cs": 50, "O": 22, "Mo": 22}}, {"branches": 10, "range_cm-1": [135, 178], "kinetic_energy_percent": {"O": 55, "Mo": 33, "Se": 12}}, {"branches": 30, "range_cm-1": [185, 352], "kinetic_energy_percent": {"O": 76, "Mo": 17}}, {"branches": 18, "range_cm-1": [363, 468], "kinetic_energy_percent": {"O": 87, "Mo": 12}}, {"branches": 2, "range_cm-1": [483, 496], "kinetic_energy_percent": {"O": 93}}, {"branches": 12, "range_cm-1": [633, 798], "kinetic_energy_percent": {"O": 86}}, {"branches": 2, "range_cm-1": [815, 846], "kinetic_energy_percent": {"O": 87}}, {"branches": 4, "range_cm-1": [875, 897], "kinetic_energy_percent": {"O": 85, "Mo": 15}}, {"branches": 6, "range_cm-1": [941, 979], "kinetic_energy_percent": {"O": 91}}], "zero_point_energy_meV_per_atom": 67.0, "vibrational_free_energy_meV_per_atom": {"50 K": 66, "100 K": 63, "200 K": 50, "298 K": 29, "600 K": -70, "1000 K": -257}, "vibrational_entropy_J_per_K_mol_atoms": {"50 K": 3.4, "100 K": 8.2, "200 K": 16.9, "298 K": 23.8, "600 K": 38.6, "1000 K": 50.6}, "isochoric_heat_capacity_J_per_K_mol_atoms": {"50 K": 4.9, "100 K": 9.5, "200 K": 15.6, "298 K": 18.9, "600 K": 22.8, "1000 K": 24.1}, "isochoric_specific_heat_at_298_K_J_per_g_K": 0.412, "mean_on_site_force_constant_N_per_m": {"Cs": 27, "Mo": 739, "Se": 530, "O": 249}, "rms_displacement_along_one_axis_at_298_K_Å": {"Cs": 0.161, "Mo": 0.086, "Se": 0.094, "O": 0.115}, "rms_displacement_along_one_axis_at_0_K_Å": {"Cs": 0.052, "Mo": 0.035, "Se": 0.039, "O": 0.062}, "rms_displacement_by_axis_at_298_K_Å": {"Cs": {"c": 0.147, "perpendicular to c": 0.168}, "Mo": {"c": 0.104, "perpendicular to c": 0.076}, "Se": {"c": 0.088, "perpendicular to c": 0.097}, "O": {"c": 0.123, "perpendicular to c": 0.111}}}, "ground_state": {"method": "r²SCAN", "program": "dft", "energy_above_hull_meV_per_atom": 0, "magnetic_order": "none"}, "notes_on_the_results": {"notes": ["For the interpolation, each force constant, apart from the dipoles' part, which is summed by Ewald's method, is shared among its pair's periodic images, with weights that fall as the seventh power of their distance, and the shares are then adjusted to meet Born and Huang's conditions of rotational invariance and zero stress. That leaves the modes at the superlattice's own wavevectors as they were calculated.", "The zone's boundary is listed only where a wave doubles the cell. The softest mode there has 43% of its kinetic energy on Cs, 29% on Mo and 20% on O, and moves the atoms mostly perpendicular to c. Cs moves furthest.", "The dispersion's lines are in the reciprocal axes of the conventional cell, and run from Γ up to the wave that doubles the primitive cell. A point with * is interpolated, which is least sure for the lowest branches, and can make a real mode imaginary, or an imaginary one real. At ζ = 0 the longitudinal modes have their shift for that direction. Only the lowest and the highest modes are listed, and … stands for the rest."]}, "run_times": {"this_property": ["r²SCAN single point, 164 runs: from 20 s (36 atoms, 4×4×4 k-mesh) to 4.3 min (72 atoms, 32 k-points) on 16 vCPUs, summing to 3.7 h.", "r²SCAN DFPT permittivity and Born charges with their ground state (36 atoms, 48 k-points, further k-points of its own for the field's response): 56 s on 16 vCPUs (Intel Xeon).", "phonopy, phonon spectrum and thermal properties from given force constants (36 atoms): 10 s on 4 vCPUs (AMD EPYC).", "phonopy, phonon spectrum and thermal properties from given force constants (36 atoms): 2.0 min on 1 vCPU (Intel Xeon).", "phonopy, phonon density of states from given force constants (36 atoms): 33 s on 1 vCPU (Intel Xeon).", "phonopy, phonon dispersion from given force constants (36 atoms): 3 s on 1 vCPU (Intel Xeon).", "Together these used 59 vCPU-hours."]}}